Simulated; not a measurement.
{"formula": "RbCoFe2Br8", "space_group": "P1", "property": "relaxed structure and formation energy", "method": {"name": "r²SCAN+U+rVV10 (U = 2.3 eV on Co and 2.5 eV on Fe)", "program": "dft", "known_error": "On oxides and halides with a U in our tests, it missed measured formation enthalpies by 0.03 eV per atom and volumes by 2% on average. Its competing phases and elements may have used any of our builds. Put on one zero, their energies agreed within 0.13 meV per atom in nine of ten, but about one magnetic run in fifty ended in another state."}, "notes": ["A learned potential took the relaxation's first steps, and DFT finished it. No distortion of lower symmetry was looked for, except any that an order of spins or orbitals brings, so the crystal may be unstable against one.", "The hull is built from a list of measured and predicted phases of these elements, in the same method. Most of those were relaxed by a learned potential and then loosely by DFT, which in a few left the potential's cell as it was.", "The energies of the metals with a U, and of O₂, F₂ and Cl₂, each have a shift that is fitted to measured formation enthalpies.", "A label such as Fe1 counts that element's sites, in the structure's order.", "The formation energy is relative to bcc Rb, Co's fitted energy, Fe's fitted energy and solid Br₂.", "Our list of phases has no other structure of this formula, so none was compared.", "In our tests on five chlorides and bromides, the gap in r²SCAN with a U was up to 1.5 eV too narrow.", "r²SCAN+U+rVV10 can choose the wrong magnetic order, or give one to a crystal that really has none.", "With a U, an order of the d orbitals can distort a crystal far more than it really does."], "caution": "Some of these results are doubtful; see the notes after them.", "structure": {"cell": {"a": 6.454, "b": 6.498, "c": 9.558, "alpha": 82.96, "beta": 82.58, "gamma": 69.48}, "sites": [["Rb", "1a", 0, 0, 0], ["Co", "1a", 0.9943, 0.0002, 0.5169], ["Fe", "1a", 0.3975, 0.3963, 0.3025], ["Fe", "1a", 0.6288, 0.6297, 0.7196], ["Br", "1a", 0.2181, 0.7276, 0.7048], ["Br", "1a", 0.2436, 0.2459, 0.5094], ["Br", "1a", 0.2807, 0.7872, 0.3044], ["Br", "1a", 0.3242, 0.3133, 0.088], ["Br", "1a", 0.685, 0.6772, 0.9548], ["Br", "1a", 0.727, 0.2199, 0.7074], ["Br", "1a", 0.7669, 0.7676, 0.4904], ["Br", "1a", 0.7912, 0.2823, 0.3057]], "relaxed_in": "r²SCAN+U+rVV10 (U = 2.3 eV on Co and 2.5 eV on Fe)", "before_relaxation": {"source": "a calculated one from the Alexandria database", "space_group": "C2/m", "cell": {"a": 11.047, "b": 7.468, "c": 9.918, "beta": 97.08}, "sites": [["Rb", "2a", 0, 0, 0], ["Co", "2c", 0, 0, 0.5], ["Fe", "4i", 0.3819, 0, 0.7025], ["Br", "4i", 0.2318, 0, 0.5097], ["Br", "4i", 0.3135, 0, 0.9181], ["Br", "8j", 0.015, 0.2433, 0.6932]]}}, "values": {"formation_energy_eV_per_atom": -0.874, "energy_above_hull_meV_per_atom": 79, "band_gap_eV": 0.91, "gap_is_direct": true, "least_direct_gap_eV": 0.91, "density_g_per_cm3": 4.01, "volume_Å3_per_atom": 30.92, "magnetic_order": "ferrimagnetic", "kind_of_order_is_decided_in_this_method": false, "net_moment_μB_per_formula_unit": 6.0, "dimensions_of_bonding": 3, "is_polar": true, "nearest_neighbours_Å": {"Fe–Br": 2.33, "Co–Br": 2.5, "Rb–Br": 3.39}, "neighbours": {"Rb": "10 Br (6 at 3.39 to 3.62 and 4 at 4.14 to 4.24 Å) [2 more Br at 4.95 to 5.00 Å]", "Co": "6 Br at 2.50 to 2.72 Å [CoBr₆ octahedron, angles 84 to 95°]", "Fe1": "4 Br at 2.33 to 2.39 Å [FeBr₄ tetrahedron, angles 103 to 117°]", "Fe2": "4 Br at 2.40 to 2.53 Å [FeBr₄ tetrahedron, angles 96 to 130°]", "Br1, Br3, Br6 and Br8": "1 Fe at 2.38 to 2.53 Å, 1 Co at 2.54 to 2.72 Å (Fe–Br–Co 120 to 125°) and 1 Rb at 3.39 to 3.50 Å", "Br2 and Br7": "1 Fe at 2.36 to 2.44 Å and 1 Co at 2.50 to 2.62 Å (Fe–Br–Co 112 to 125°)", "Br4 and Br5": "1 Fe at 2.33 to 2.40 Å and 3 Rb (1 at 3.49 to 3.62 and 2 at 4.14 to 4.24 Å)"}, "lowest_mixture_of_other_formulas": [{"formula": "Rb3Fe2Br9", "space_group": "P6_3/mmc", "share_of_atoms": 0.389, "formation_energy_eV_per_atom": -1.287, "structure_is_by_analogy": true}, {"formula": "CoBr2", "space_group": "P-3m1", "share_of_atoms": 0.25, "formation_energy_eV_per_atom": -0.679, "structure_is_from": "the Materials Project"}, {"formula": "FeBr2", "space_group": "P-3m1", "share_of_atoms": 0.25, "formation_energy_eV_per_atom": -0.838, "structure_is_from": "the Materials Project"}, {"formula": "FeBr3", "space_group": "R-3", "share_of_atoms": 0.111, "formation_energy_eV_per_atom": -0.658, "structure_is_from": "the Materials Project"}], "energy_above_that_mixture_meV_per_atom": 79}, "notes_on_the_results": {"notes": ["The crystal's structure is within 0.1 Å of space group Cm.", "The crystal's relaxation began in space group C2/m with 12 atoms in the primitive cell, and didn't keep that symmetry.", "Through its 6 Br, Co shares corners with 6 Fe. Through its 4 Br, each Fe shares corners with 3 Co. That count leaves out Rb.", "The magnetic order is undecided, since the lowest states are too close to rank with confidence.", "Occupations of the d shells' natural orbitals, out of 1 for each spin, with U = 2.3 eV on Co and 2.5 eV on Fe: Co, majority 1.00 × 3, 0.99 × 2 and minority 1.00, 0.99, 0.16, 0.14, 0.04; Fe2, majority 1.00 × 4, 0.99 and minority 0.99, 0.12, 0.08, 0.07, 0.05; Fe1, majority 1.00 × 5 and minority 0.27, 0.26 × 2, 0.14, 0.12.", "The electrons with a U may settle in several states, and this is the lowest that a search found in this cell. The orbitals with a U have less symmetry than the starting structure, and the atoms were free to follow.", "The band gap is direct, at a point near k = (0.31, −0.22, 0.09). Both edges of the gap belong to the minority spin. The valence bands are as high at a point near k = (0.33, −0.19, 0.5), to within 0.01 eV. Here k is in the reciprocal axes of the conventional cell."]}, "run_times": {"relaxation_and_ground_state": ["The learned potential PET-OMat, first guess at the structure, which DFT may not use (12 atoms): 11 s on 4 vCPUs (Intel Xeon).", "r²SCAN+U+rVV10 single point, 5 runs (12 atoms): from 24 s (18 k-points, spin-polarised, light settings) to 43 s (30 k-points, spin-polarised) on 4 vCPUs (Intel Xeon), summing to 2.9 min.", "r²SCAN+U+rVV10 single point, 38 runs (spin-polarised): from 8 s (12 atoms, 32 k-points, light settings) to 36 s (12 atoms, 144 k-points) on 16 vCPUs (Intel Xeon), summing to 14 min.", "r²SCAN+U+rVV10 search for the lowest filling of the orbitals, 3 runs (12 atoms, spin-polarised, light settings): from 67 s to 17 min (both of those: 8 k-points) on 4 vCPUs (Intel Xeon), summing to 29 min.", "r²SCAN+U+rVV10 relaxation, 8 runs (spin-polarised): from 43 s (12 atoms, 100 k-points, 7 steps) to 10 min (24 atoms, 32 k-points, 21 steps) on 16 vCPUs (Intel Xeon), summing to 24 min.", "r²SCAN+U+rVV10 single point with band energies, 2 runs (12 atoms, 120 k-points, spin-polarised): 55 s (bands at 116 k-points) and 61 s (bands at 213 k-points) on 16 vCPUs (Intel Xeon).", "Together these used 13 vCPU-hours."]}}